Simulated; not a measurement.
{"material": "amorphous SiO₂/largely crystalline HfO₂ with an oxide layer of 50% Dy and 50% Ge", "family": "dipole layers between amorphous silica and largely crystalline hafnia", "design": {"dopant": "Ge", "codopant": "Dy", "share": 50}, "added_cations_1e14_per_cm2": {"Dy": 3.63, "Ge": 3.63}, "method": "Learned potentials made this structure. NEP89 quenched the two films, and PET-MAD relaxed them, and then, with every mass set to 25 u, melted the middle of the stack at 5000 K, held it at 3200 K for 4.5 ps, cooled it to 1400 K in 9 ps and then to 100 K, and relaxed it. r²SCAN in our DFT code at 500 eV (PAW, Γ point, dipole correction) then relaxed it for up to 12 steps, towards 0.12 eV/Å. Atoms tagged 0 stayed where the potentials put them, and those tagged 2 moved as one body. The undoped stacks' and crystalline oxides' values were calculated beforehand in our DFT code, with the same PAW files. A threshold shift is the vacuum step of a blank, which is the same stack with a layer of HfO₂, less this stack's. The learned potential is poor for open 4f shells, so it melted Y in place of Dy, and only the DFT relaxation tells the two apart. There Dy is trivalent, with its 4f electrons held in the core, so their levels are left out of the gap.", "check_against_measurements": "This method missed its check: for six elements, differences between mean shifts were 0.32 V off, where 0.25 was allowed and predicting no change gives 0.44. That supports a large change's direction, and not its size. The other quantities are unchecked. Measured with Dy alone, in other stacks: about −0.25 V from a 1 nm cap, of which an unknown share reached the interface (Van Elshocht et al., Journal of Vacuum Science and Technology B 27, 209, 2009). No measured shift was compared for Ge.", "limits": "There is no silicon channel, gate metal or fixed charge, and the layer was put at the interface by hand. The potentials have no explicit long-range electrostatics. PET-MAD's energies favour large dipoles more than r²SCAN's do, so it probably exaggerates differences between layers. The slab's free faces can set its gap. The melt's height is fixed by an assumed volume for each oxide, which the added thickness mostly repeats.", "note": "This is one small glass. Its step scatters from glass to glass by 0.6 to 1.2 V, depending on the layer, so only the mean of many is a prediction. A state's shares are as our DFT code divides it among the atoms, and another division would give other shares.", "caution": "Some of these results are doubtful; see the notes after them.", "zero_of_the_shifts": "The blank only adds HfO₂ to HfO₂, which should shift nothing, yet its vacuum step lies 0.26 ± 0.05 V from that of the stack with no layer, for an unknown cause. So the zero of these shifts is unsure by about that much, and those from the blank were mostly more negative than the measured ones. This layer's mean shift is negative from the blank and positive from the stack with no layer, so the calculation doesn't show which way it moves a threshold.", "threshold_shift_of_all_cells_V": {"mean": -0.188, "standard_error": 0.068, "cells": 127, "mean_from_the_stack_with_no_layer": 0.074}, "r2SCAN": {"vacuum_step_hafnia_less_silica_eV": -0.528, "slab_gap_eV": 3.637, "highest_filled_state_shares": {"O": 0.95, "Si": 0.0, "Hf": 0.05, "Ge": 0.0, "Dy": 0.0}, "lowest_empty_state_shares": {"O": 0.61, "Si": 0.05, "Hf": 0.09, "Ge": 0.2, "Dy": 0.05}, "threshold_shift_V": -0.422, "largest_force_left_eV_per_angstrom": 0.087, "dopants": {"Dy": {"effective_coordination_number": 4.66, "oxygen_bond_angstrom": 2.206, "share_of_its_oxygens_on_Si": 0.25, "share_of_its_oxygens_on_Hf": 0.69}, "Ge": {"effective_coordination_number": 3.97, "oxygen_bond_angstrom": 1.751, "share_of_its_oxygens_on_Si": 0.4, "share_of_its_oxygens_on_Hf": 0.53}}, "Si_O_Si_bridges": 43, "oxygens_on_one_Si": 10, "O_O_bonds": 0}, "structure_from_the_learned_potentials": {"cell_angstrom": [10.5, 10.5, 29.0], "elements": "O O O O Si O O Si O O O Si O O Si O O Si O O O O O O O O O O Si O Si O Si O O Si O Si O O O O Si O Si O O Si O O Si Si Si O O Si O O O O O Si Si O Si Si O Si Si Si O O O O O O O O O O Hf Hf Hf Hf Hf O Hf O O Hf Hf O O O O O O O O Hf O O O Hf Hf O Hf O O Hf Hf O Hf O O Hf O O O O O O Hf O O Hf Hf Hf O O Hf Hf Hf O Hf O O O O O O O O O O O O Ge O O O O Dy O Dy O Ge Dy O O Dy Ge O Ge O O", "tags": "0100001010110000100011001011011001110111011010101010100011111110001101102121212122212111221212222211221212211112222121111221121121112222111112211111111111111111111111", "positions_angstrom": [[1.927, 1.31, 7.571], [6.218, 9.35, 11.618], [3.949, 4.829, 5.8], [0.362, 1.265, 5.45], [1.901, 1.433, 5.938], [4.692, 8.739, 5.316], [6.906, 6.78, 12.347], [2.369, 4.428, 5.93], [0.685, 1.151, 12.303], [0.579, 6.617, 7.373], [2.539, 2.728, 11.385], [7.64, 7.278, 13.73], [9.398, 4.539, 7.151], [5.057, 4.369, 8.0], [8.849, 8.543, 5.995], [2.846, 0.21, 5.424], [0.536, 6.359, 11.861], [0.757, 1.27, 8.687], [10.086, 7.746, 5.274], [2.122, 8.178, 5.794], [7.029, 1.274, 11.107], [8.715, 5.299, 11.387], [7.41, 8.107, 5.362], [7.438, 3.297, 8.376], [5.222, 2.768, 10.037], [5.612, 6.641, 6.609], [4.667, 7.927, 9.404], [2.086, 7.344, 9.943], [5.364, 5.053, 6.569], [5.496, 3.181, 12.582], [5.614, 2.031, 11.447], [6.166, 9.104, 7.434], [8.04, 3.655, 6.899], [1.427, 2.178, 14.623], [0.245, 5.383, 9.482], [8.676, 8.252, 9.177], [9.86, 1.13, 7.883], [0.954, 0.749, 13.836], [10.083, 0.292, 14.489], [0.48, 2.525, 9.742], [2.357, 2.89, 5.376], [8.12, 9.7, 9.706], [7.372, 6.084, 10.937], [6.804, 4.389, 6.088], [1.36, 1.756, 10.943], [1.598, 4.3, 7.385], [3.536, 8.969, 11.496], [5.981, 8.136, 6.126], [2.822, 7.904, 19.306], [1.528, 5.65, 5.175], [4.76, 9.741, 12.218], [9.491, 1.085, 6.296], [6.084, 3.84, 9.151], [8.904, 10.156, 5.844], [3.611, 9.394, 7.622], [0.962, 7.053, 5.856], [1.708, 4.152, 17.395], [10.077, 7.959, 9.918], [7.631, 7.14, 9.734], [1.448, 0.407, 9.924], [6.396, 4.981, 10.273], [6.822, 10.298, 10.435], [3.563, 7.612, 10.56], [8.875, 8.168, 7.569], [4.966, 9.235, 8.512], [0.256, 5.11, 7.889], [4.013, 6.342, 11.373], [9.815, 5.516, 12.546], [3.306, 9.262, 6.022], [0.62, 6.775, 10.265], [5.533, 10.451, 9.424], [8.444, 2.309, 6.075], [2.574, 6.542, 23.763], [6.254, 0.523, 20.101], [2.57, 1.293, 23.766], [3.482, 9.01, 16.175], [6.071, 8.982, 23.822], [3.943, 3.84, 16.439], [4.319, 1.333, 21.812], [4.151, 1.172, 15.998], [9.572, 5.171, 22.292], [4.322, 2.586, 23.396], [0.823, 7.835, 23.393], [8.021, 2.239, 16.491], [7.82, 7.835, 23.393], [2.926, 7.075, 14.418], [0.833, 4.31, 19.273], [10.016, 2.561, 19.476], [7.821, 1.335, 21.811], [0.822, 2.585, 23.394], [5.535, 4.185, 17.766], [2.572, 8.983, 23.825], [1.634, 0.729, 17.602], [0.823, 4.056, 22.005], [0.818, 1.334, 21.81], [2.572, 3.734, 23.823], [9.57, 6.539, 23.764], [7.819, 6.585, 21.809], [7.005, 5.408, 17.192], [2.103, 8.915, 17.88], [6.07, 6.542, 23.764], [9.572, 3.731, 23.817], [2.53, 5.22, 20.057], [2.574, 10.421, 22.297], [2.728, 2.42, 17.454], [6.071, 1.293, 23.766], [6.072, 5.172, 22.293], [4.543, 2.501, 18.546], [2.558, 0.081, 20.235], [8.139, 5.413, 18.986], [4.368, 0.969, 19.771], [7.821, 9.308, 22.006], [6.072, 10.422, 22.296], [9.572, 8.979, 23.817], [6.072, 3.733, 23.82], [0.8, 0.864, 19.55], [4.32, 6.583, 21.807], [7.611, 0.766, 15.221], [1.498, 7.24, 16.815], [2.057, 2.552, 19.378], [5.88, 5.121, 19.716], [4.321, 4.056, 22.006], [4.321, 7.834, 23.394], [0.359, 9.361, 18.69], [6.253, 9.343, 16.647], [7.822, 2.586, 23.394], [6.234, 7.301, 17.135], [8.121, 1.797, 19.785], [4.322, 9.306, 22.007], [0.854, 5.171, 15.159], [2.76, 5.555, 15.842], [4.203, 6.594, 19.65], [9.573, 10.421, 22.294], [0.826, 9.308, 22.007], [2.572, 5.171, 22.293], [7.821, 4.058, 22.005], [9.817, 5.158, 17.856], [9.642, 5.109, 20.253], [4.677, 9.347, 13.792], [5.643, 7.781, 18.967], [9.48, 3.18, 15.629], [9.572, 1.289, 23.766], [0.821, 6.582, 21.809], [6.336, 3.116, 16.099], [4.072, 10.17, 18.276], [8.146, 8.835, 13.615], [10.314, 4.041, 13.009], [8.654, 9.888, 14.923], [2.042, 10.058, 14.008], [7.482, 3.332, 18.562], [6.852, 7.053, 15.095], [3.387, 4.472, 14.15], [8.745, 9.335, 18.448], [9.178, 8.857, 16.245], [3.63, 4.43, 12.018], [4.62, 0.867, 12.071], [0.317, 3.587, 14.626], [4.755, 2.783, 14.669], [9.094, 6.364, 13.803], [9.382, 0.172, 20.193], [9.962, 6.628, 16.308], [4.76, 10.188, 16.672], [8.194, 0.889, 17.969], [3.148, 8.763, 14.445], [8.166, 7.289, 18.174], [4.426, 6.081, 17.402]]}, "structure_after_r2SCAN": {"cell_angstrom": [10.5, 10.5, 29.0], "elements": "O O O O Si O O Si O O O Si O O Si O O Si O O O O O O O O O O Si O Si O Si O O Si O Si O O O O Si O Si O O Si O O Si Si Si O O Si O O O O O Si Si O Si Si O Si Si Si O O O O O O O O O O Hf Hf Hf Hf Hf O Hf O O Hf Hf O O O O O O O O Hf O O O Hf Hf O Hf O O Hf Hf O Hf O O Hf O O O O O O Hf O O Hf Hf Hf O O Hf Hf Hf O Hf O O O O O O O O O O O O Ge O O O O Dy O Dy O Ge Dy O O Dy Ge O Ge O O", "tags": "0100001010110000100011001011011001110111011010101010100011111110001101102121212122212111221212222211221212211112222121111221121121112222111112211111111111111111111111", "positions_angstrom": [[1.927, 1.31, 7.571], [6.274, 9.241, 11.607], [3.949, 4.829, 5.8], [0.362, 1.265, 5.45], [1.901, 1.433, 5.938], [4.692, 8.739, 5.316], [6.916, 6.582, 12.278], [2.369, 4.428, 5.93], [0.69, 0.968, 12.259], [0.579, 6.617, 7.373], [2.617, 2.544, 11.393], [7.67, 6.982, 13.669], [9.398, 4.539, 7.151], [5.057, 4.369, 8.0], [8.849, 8.543, 5.995], [2.846, 0.21, 5.424], [0.529, 6.228, 11.851], [0.757, 1.27, 8.687], [10.086, 7.746, 5.274], [2.122, 8.178, 5.794], [7.074, 1.188, 11.098], [8.74, 5.118, 11.285], [7.41, 8.107, 5.362], [7.438, 3.297, 8.376], [5.247, 2.64, 9.99], [5.612, 6.641, 6.609], [4.672, 7.884, 9.346], [2.087, 7.316, 9.946], [5.364, 5.053, 6.569], [5.545, 3.107, 12.517], [5.654, 1.932, 11.424], [6.166, 9.104, 7.434], [8.04, 3.655, 6.899], [1.453, 1.877, 14.574], [0.267, 5.346, 9.472], [8.694, 8.171, 9.178], [9.86, 1.13, 7.883], [0.997, 0.456, 13.758], [10.166, -0.086, 14.418], [0.512, 2.482, 9.787], [2.357, 2.89, 5.376], [8.13, 9.607, 9.699], [7.405, 5.938, 10.873], [6.804, 4.389, 6.088], [1.388, 1.634, 10.945], [1.598, 4.3, 7.385], [3.595, 8.914, 11.442], [5.981, 8.136, 6.126], [2.85, 7.496, 19.2], [1.528, 5.65, 5.175], [4.824, 9.605, 12.235], [9.491, 1.085, 6.296], [6.061, 3.768, 9.131], [8.904, 10.156, 5.844], [3.611, 9.394, 7.622], [0.962, 7.053, 5.856], [1.71, 3.767, 17.237], [10.083, 7.892, 9.941], [7.674, 7.005, 9.676], [1.441, 0.338, 9.866], [6.354, 4.887, 10.261], [6.853, 10.214, 10.442], [3.589, 7.551, 10.518], [8.875, 8.168, 7.569], [4.966, 9.235, 8.512], [0.256, 5.11, 7.889], [4.019, 6.265, 11.31], [9.841, 5.274, 12.458], [3.306, 9.262, 6.022], [0.638, 6.72, 10.286], [5.54, 10.41, 9.46], [8.444, 2.309, 6.075], [2.584, 6.098, 23.599], [6.267, 0.096, 19.93], [2.579, 0.849, 23.602], [3.443, 8.637, 16.038], [6.081, 8.538, 23.658], [3.929, 3.445, 16.298], [4.328, 0.888, 21.648], [4.144, 0.784, 15.856], [9.582, 4.727, 22.127], [4.332, 2.142, 23.232], [0.833, 7.39, 23.229], [8.025, 1.892, 16.363], [7.83, 7.391, 23.229], [2.897, 6.745, 14.264], [0.828, 3.894, 19.118], [10.008, 2.142, 19.315], [7.831, 0.891, 21.647], [0.832, 2.14, 23.23], [5.525, 3.76, 17.62], [2.582, 8.539, 23.661], [1.632, 0.311, 17.447], [0.833, 3.612, 21.841], [0.828, 0.89, 21.646], [2.582, 3.29, 23.659], [9.58, 6.095, 23.6], [7.829, 6.141, 21.645], [6.986, 4.992, 17.043], [2.123, 8.523, 17.785], [6.08, 6.098, 23.599], [9.582, 3.286, 23.653], [2.542, 4.79, 19.888], [2.584, 9.977, 22.132], [2.709, 2.012, 17.286], [6.081, 0.849, 23.602], [6.081, 4.727, 22.128], [4.529, 2.078, 18.393], [2.561, -0.338, 20.063], [8.139, 4.994, 18.836], [4.382, 0.54, 19.604], [7.831, 8.864, 21.842], [6.082, 9.978, 22.132], [9.582, 8.535, 23.653], [6.082, 3.289, 23.656], [0.803, 0.453, 19.4], [4.329, 6.139, 21.642], [7.652, 0.407, 15.097], [1.509, 6.838, 16.722], [2.037, 2.148, 19.199], [5.891, 4.671, 19.574], [4.331, 3.612, 21.842], [4.331, 7.389, 23.229], [0.359, 8.949, 18.547], [6.242, 8.937, 16.516], [7.832, 2.142, 23.23], [6.233, 6.893, 17.016], [8.122, 1.371, 19.628], [4.332, 8.862, 21.843], [0.847, 4.84, 15.05], [2.751, 5.194, 15.762], [4.212, 6.168, 19.51], [9.583, 9.977, 22.13], [0.835, 8.863, 21.843], [2.582, 4.727, 22.129], [7.831, 3.614, 21.84], [9.796, 4.717, 17.694], [9.648, 4.694, 20.092], [4.712, 9.062, 13.758], [5.68, 7.344, 18.864], [9.429, 2.839, 15.4], [9.582, 0.845, 23.602], [0.83, 6.138, 21.645], [6.307, 2.688, 15.946], [4.079, 9.749, 18.119], [8.207, 8.515, 13.53], [10.377, 3.791, 12.849], [8.713, 9.549, 14.846], [2.119, 9.79, 13.829], [7.488, 2.908, 18.386], [6.855, 6.702, 14.995], [3.384, 4.173, 14.058], [8.736, 8.925, 18.324], [9.2, 8.489, 16.146], [3.685, 4.321, 11.974], [4.738, 0.757, 12.192], [0.315, 3.274, 14.481], [4.714, 2.418, 14.512], [9.095, 6.035, 13.744], [9.38, -0.242, 20.037], [9.956, 6.261, 16.216], [4.755, 9.79, 16.505], [8.211, 0.482, 17.801], [3.141, 8.428, 14.304], [8.188, 6.861, 18.004], [4.422, 5.686, 17.267]]}, "notes_on_the_results": {"known_limit": "Where our DFT code holds a lanthanide's 4f shell in the core, it uses pslibrary's PAW files with an added f projector. That projector was set by agreement with VASP, so a repeat in VASP isn't wholly independent. "}, "run_times": ["melt and quench of 2 cells with the learned potential PET-MAD, 64 runs (166 atoms): 1,964 to 5,375 s each on 4 vCPUs (AMD EPYC, Intel Xeon).", "r²SCAN relaxation in our DFT code, 128 runs (166 atoms): 105 to 1,311 s each on 16 vCPUs (AMD EPYC, Intel Xeon).", "HSE06 single point in our DFT code, 4 runs (166 atoms): 472 to 553 s each on 16 vCPUs (AMD EPYC)."]}